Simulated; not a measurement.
{"formula": "Mg14CuSb", "space_group": "P-6m2", "property": "relaxed structure and formation energy", "method": {"name": "r²SCAN", "program": "dft", "known_error": "On alloys and other crystals with few anions or none in our tests, it missed measured formation enthalpies by 0.05 eV per atom and volumes by 1.5% on average. Its competing phases and elements may have used any of our builds. Put on one zero, their energies agreed within 0.13 meV per atom in nine of ten, but about one magnetic run in fifty ended in another state."}, "notes": ["A learned potential took the relaxation's first steps, and DFT finished it. No distortion of lower symmetry was looked for, except any that an order of spins or orbitals brings, so the crystal may be unstable against one.", "The values with spin–orbit coupling rest on a further run, with no atom moved. All the others leave it out.", "The hull is built from a list of measured and predicted phases of these elements, in the same method. Most of those were relaxed by a learned potential and then loosely by DFT, which in a few left the potential's cell as it was.", "In our tests the cohesive energies of 22 transition metals missed by 0.4 eV per atom on average, and a compound carries its elements' errors in proportion.", "The states at the Fermi level are averaged over about 0.1 eV.", "A label such as Mg1 counts that element's sites, in the structure's order.", "The formation energy is relative to hcp Mg, fcc Cu and rhombohedral Sb.", "The relaxed crystal is itself among the listed phases, one from the Materials Project."], "caution": "Some of these results are doubtful; see the notes after them.", "values": {"formation_energy_eV_per_atom": -0.007, "energy_above_hull_meV_per_atom": 91, "cohesive_energy_eV_per_atom": 1.91, "band_gap_eV": 0.0, "states_at_fermi_level_per_eV_per_atom": 0.39, "unenhanced_sommerfeld_coefficient_mJ_per_K2_per_mol_of_atoms": 0.92, "density_g_per_cm3": 2.53, "volume_Å3_per_atom": 21.57, "magnetic_order": "none", "formation_energy_with_spin_orbit_eV_per_atom": -0.007, "band_gap_with_spin_orbit_eV": 0.0, "states_at_fermi_level_with_spin_orbit_per_eV_per_atom": 0.39, "dimensions_of_bonding": 3, "is_polar": false, "nearest_neighbours_Å": {"Mg–Cu": 3.01, "Mg–Mg": 3.04, "Mg–Sb": 3.13}, "neighbours": {"Mg1": "12 Mg (3 at 3.11, 3 at 3.12 and 6 at 3.14 Å) [anticuboctahedron]", "Mg2": "10 Mg at 3.04 to 3.17 Å and 2 Cu at 3.13 Å [anticuboctahedron]", "Mg3": "10 Mg at 3.11 to 3.21 Å and 2 Sb at 3.13 Å [anticuboctahedron]", "Mg4": "1 Cu at 3.01 Å, 10 Mg at 3.04 to 3.21 Å and 1 Sb at 3.19 Å [anticuboctahedron]", "Cu": "12 Mg (6 at 3.01 and 6 at 3.13 Å) [anticuboctahedron]", "Sb": "12 Mg (6 at 3.13 and 6 at 3.19 Å) [anticuboctahedron]"}, "lowest_mixture_of_other_formulas": [{"formula": "Mg", "share_of_atoms": 0.656}, {"formula": "Mg2Cu", "space_group": "Fddd", "share_of_atoms": 0.188, "formation_energy_eV_per_atom": -0.095, "structure_is_from": "the Materials Project"}, {"formula": "Mg3Sb2", "space_group": "Ia-3", "share_of_atoms": 0.156, "formation_energy_eV_per_atom": -0.517, "structure_is_from": "the Materials Project"}], "energy_above_that_mixture_meV_per_atom": 91}, "structure": {"cell": {"a": 6.266, "c": 10.147}, "sites": [["Mg", "2g", 0, 0, 0.2515], ["Mg", "3j", 0.8352, 0.1648, 0], ["Mg", "3k", 0.8329, 0.1671, 0.5], ["Mg", "6n", 0.4979, 0.5021, 0.2391], ["Cu", "1c", "1/3", "2/3", 0], ["Sb", "1d", "1/3", "2/3", 0.5]], "relaxed_in": "r²SCAN", "before_relaxation": {"source": "a calculated one from the Alexandria database", "space_group": "P-6m2", "cell": {"a": 6.318, "c": 10.155}, "sites": [["Mg", "2g", 0, 0, 0.253], ["Mg", "3j", 0.8355, 0.1645, 0], ["Mg", "3k", 0.8322, 0.1678, 0.5], ["Mg", "6n", 0.4981, 0.5019, 0.24], ["Cu", "1c", "1/3", "2/3", 0], ["Sb", "1d", "1/3", "2/3", 0.5]]}}, "notes_on_the_results": {"notes": ["The Mg₃Sb₂ in the mixture lies 21 meV per atom below its usual form, which is in space group P-3m1 (COD 1539534).", "Learned potentials relaxed some other structures of this formula and put them higher, and DFT didn't calculate them, so one may still be lower. The nearest is in space group Amm2, and is estimated to lie about 10 meV per atom higher.", "No moments survive from a start with parallel spins."]}, "run_times": {"relaxation_and_ground_state": ["The learned potential PET-MAD, first guess at the structure, which DFT may not use (16 atoms): 9 s on 4 vCPUs (AMD EPYC).", "r²SCAN single point, 3 runs (16 atoms): from 17 s (144 k-points, light settings) to 35 s (144 k-points, spin-polarised, light settings) on 4 vCPUs (Intel Xeon), summing to 82 s.", "r²SCAN single point (16 atoms, 847 k-points): 34 s on 16 vCPUs (Intel Xeon).", "r²SCAN relaxation, 2 runs (16 atoms, 4 steps): 11 s (144 k-points) and 25 s (847 k-points) on 16 vCPUs (AMD EPYC).", "r²SCAN single point with band energies (16 atoms, 196 k-points, bands at 88 k-points): 13 s on 16 vCPUs (AMD EPYC).", "r²SCAN single point with density of states (16 atoms, 75 k-points, 600-point k-mesh for the density of states): 12 s on 16 vCPUs (Intel Xeon).", "r²SCAN+SOC single point with density of states (16 atoms, 75 k-points, 600-point k-mesh for the density of states): 39 s on 16 vCPUs (Intel Xeon).", "Together these used 42 vCPU-minutes."]}}